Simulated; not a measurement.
{"material": "ZnO with Na on 16.7% of the cation sites and In on 16.7% of the cation sites, stress-free", "series": ["ZnO with 8 Na on cation sites and 8 X on cation sites, in a cell of 48 formula units, stress-free: the element X changes", "ZnO with n Na on cation sites and n In on cation sites, in a cell of 48 formula units, stress-free: the number n changes"], "method": "Plane-wave PAW DFT in our DFT code, with static nuclei, in a neutral periodic cell of 48 formula units, Zn32Na8In8O48. Structures were searched with the learned potential PET-MAD, which also proposed the steps, and relaxed on r²SCAN+rVV10's forces at the k-point (¼, ¼, ¼). Values in r²SCAN, PBEsol and LDA are each relaxed again in that functional, on its own lattice, and HSE06's are single points on the r²SCAN+rVV10 structures. Energies, gaps and charges are taken on four k-points that include Γ, after a search for lower electronic states, which also tries spin in the main method, and in the others if the gap is narrow. A gap is between the last filled and the first empty level there, a defect's included. The smooth cutoff is centred at 570 eV, or 510 eV in HSE06. The cell's size and c/a are free, and it keeps its hexagonal or cubic shape. The cations are in one fixed quasi-random arrangement. Coordinations are Hoppe's effective ones, with their weighted bond lengths. The layered structure is the wurtzite's own cell, relaxed with each column's mean buckling held at zero, so it needn't be a minimum. Rock salt and zinc blende have a quasi-random arrangement of their own. Two cells' levels are lined up by the mean electrostatic potential at their O atoms. There is no vibrational, surface or interface energy.", "known_errors": ["The checks against measurements give mean differences, for r²SCAN+rVV10 unless another method is named. Our marks were set beforehand. A value's is in brackets, and changes between compositions or stresses have to be within 50% of their size, with 80% going the right way.", "The lattice constant a, against AlScN and GaScN films: 0.8% off on 13 values (mark 1%); the changes are 31% off; 9 of 9 go the right way. This met our marks.", "The ratio c/a, against AlScN, AlBN, GaScN and ZnMgO films: 0.9% off on 20 values (mark 1.5%); the changes are 33% off; 12 of 12 go the right way. This met our marks.", "The HSE06 gap, against AlScN, AlBN, AlYN and ZnMgO films: 12% off on 13 values (mark 10%); the changes are 39% off; 7 of 8 go the right way. This missed our marks.", "The dopant's share past which rock salt is lower than wurtzite, against where it first appears in films: 33% off on 4 values (mark 25%). This missed our marks. It's 49% against 35 to 40% in AlScN, 37% against 58% in ZnMgO, and 19% against 30% in AlCrN.", "Other dopants weren't checked, nor the effects of vacancies or strain.", "VASP's r²SCAN+rVV10 differs by 1% on 7 energies (of 339 meV per formula unit on average).", "In undoped crystals, on 33 energies (of 350 meV per formula unit on average), the differences from the RPA are 3% for r²SCAN+rVV10, 5% for r²SCAN, 9% for PBEsol, 6% for LDA and 4% for HSE06.", "A doped cell's stress-free phases are searched twice, the second time harder. So a lower form may remain.", "Another quasi-random arrangement of the dopants changed 36 energies between phases by 5% on average, and 27 meV per formula unit at most."], "energy_over_the_wurtzite_phase_meV_per_formula_unit": {"layered hexagonal (held flat)": {"r²SCAN+rVV10": 21.9, "r²SCAN": 33.9, "PBEsol": 42.6, "LDA": 35.2, "HSE06": 48.8, "methods_agree_on_the_sign": "yes"}, "rock salt": {"r²SCAN+rVV10": -57.2, "r²SCAN": -3.9, "PBEsol": 21.9, "LDA": -4.9, "HSE06": 57.9, "methods_agree_on_the_sign": "no"}, "zinc blende": {"r²SCAN+rVV10": 9.1, "r²SCAN": 8.5, "PBEsol": 5.3, "LDA": 5.1, "HSE06": 9.0, "methods_agree_on_the_sign": "yes"}}, "lowest_of_these": {"r²SCAN+rVV10": "rock salt", "r²SCAN": "rock salt", "PBEsol": "wurtzite", "LDA": "rock salt", "HSE06": "wurtzite"}, "changes": {"from": "ZnO, stress-free", "the layered hexagonal (held flat) phase's energy over the wurtzite phase's, in meV per formula unit": {"r²SCAN+rVV10": -85.7, "r²SCAN": -84.9, "PBEsol": -79.1, "LDA": -89.2, "HSE06": -82.4, "methods_agree_on_the_sign": "yes"}, "the rock salt phase's energy over the wurtzite phase's, in meV per formula unit": {"r²SCAN+rVV10": -208.9, "r²SCAN": -209.8, "PBEsol": -202.3, "LDA": -221.6, "HSE06": -205.5, "methods_agree_on_the_sign": "yes"}, "the zinc blende phase's energy over the wurtzite phase's, in meV per formula unit": {"r²SCAN+rVV10": -8.3, "r²SCAN": -9.5, "PBEsol": -8.7, "LDA": -8.1, "HSE06": -13.9, "methods_agree_on_the_sign": "yes"}, "the wurtzite phase's gap, in eV": {"r²SCAN+rVV10": -0.77, "r²SCAN": -0.81, "PBEsol": -0.62, "LDA": -0.69, "HSE06": -1.07, "methods_agree_on_the_sign": "yes"}, "the wurtzite phase's last filled and first empty levels, in eV": {"HSE06": [0.4, -0.67]}}, "phases": {"wurtzite": {"search": "PET-MAD relaxed 51 starts, of which 51 kept this phase, and r²SCAN+rVV10 refined 2.", "r²SCAN+rVV10": {"a_A": 3.346, "c_A": 5.259, "c_over_a": 1.572, "mean_u": 0.3874, "least_and_most_buckling_of_a_column_A": [0.33, 0.72], "volume_per_cation_site_A3": 25.49, "by_element": {"Zn": {"coordination": 3.9, "bond_A": 1.969, "bader_charge_e": 1.28}, "Na": {"coordination": 4.0, "bond_A": 2.212, "bader_charge_e": 0.85}, "In": {"coordination": 4.0, "bond_A": 2.069, "bader_charge_e": 1.83}, "O": {"coordination": 3.7, "bond_A": 2.007, "bader_charge_e": -1.3}}}, "r²SCAN": {"a_A": 3.356, "c_A": 5.289}, "PBEsol": {"a_A": 3.349, "c_A": 5.305}, "LDA": {"a_A": 3.305, "c_A": 5.226}, "gap_eV": {"r²SCAN+rVV10": 0.44, "r²SCAN": 0.45, "PBEsol": 0.1, "LDA": 0.12, "HSE06": 1.5}}, "layered hexagonal (held flat)": {"r²SCAN+rVV10": {"a_A": 3.54, "c_A": 4.471, "c_over_a": 1.263, "mean_u": 0.5, "least_and_most_buckling_of_a_column_A": [0.0, 0.0], "volume_per_cation_site_A3": 24.26, "by_element": {"Zn": {"coordination": 4.2, "bond_A": 2.03, "bader_charge_e": 1.3}, "Na": {"coordination": 4.9, "bond_A": 2.242, "bader_charge_e": 0.85}, "In": {"coordination": 4.8, "bond_A": 2.113, "bader_charge_e": 1.87}, "O": {"coordination": 4.3, "bond_A": 2.072, "bader_charge_e": -1.32}}}, "r²SCAN": {"a_A": 3.55, "c_A": 4.491}, "PBEsol": {"a_A": 3.545, "c_A": 4.5}, "LDA": {"a_A": 3.5, "c_A": 4.438}, "gap_eV": {"r²SCAN+rVV10": 0.66, "r²SCAN": 0.72, "PBEsol": 0.29, "LDA": 0.31, "HSE06": 1.73}, "last_filled_and_first_empty_levels'_shifts_from_the_wurtzite_phase_eV": {"HSE06": [-0.08, 0.14]}}, "rock salt": {"search": "PET-MAD relaxed 51 starts, of which 51 kept this phase, and r²SCAN+rVV10 refined 2.", "r²SCAN+rVV10": {"a_A": 4.361, "volume_per_cation_site_A3": 20.73, "by_element": {"Zn": {"coordination": 5.7, "bond_A": 2.138, "bader_charge_e": 1.32}, "In": {"coordination": 5.9, "bond_A": 2.17, "bader_charge_e": 1.9}, "Na": {"coordination": 5.9, "bond_A": 2.28, "bader_charge_e": 0.85}, "O": {"coordination": 5.7, "bond_A": 2.163, "bader_charge_e": -1.34}}}, "r²SCAN": {"a_A": 4.378}, "PBEsol": {"a_A": 4.382}, "LDA": {"a_A": 4.323}, "gap_eV": {"r²SCAN+rVV10": 1.49, "r²SCAN": 1.49, "PBEsol": 0.86, "LDA": 1.03, "HSE06": 2.59}, "last_filled_and_first_empty_levels'_shifts_from_the_wurtzite_phase_eV": {"HSE06": [-0.54, 0.55]}}, "zinc blende": {"search": "PET-MAD relaxed 51 starts, of which 51 kept this phase, and r²SCAN+rVV10 refined 3.", "r²SCAN+rVV10": {"a_A": 4.677, "volume_per_cation_site_A3": 25.58, "by_element": {"Zn": {"coordination": 3.9, "bond_A": 1.967, "bader_charge_e": 1.27}, "In": {"coordination": 4.0, "bond_A": 2.064, "bader_charge_e": 1.81}, "Na": {"coordination": 4.0, "bond_A": 2.214, "bader_charge_e": 0.85}, "O": {"coordination": 3.7, "bond_A": 2.006, "bader_charge_e": -1.29}}}, "r²SCAN": {"a_A": 4.694}, "PBEsol": {"a_A": 4.691}, "LDA": {"a_A": 4.629}, "gap_eV": {"r²SCAN+rVV10": 0.68, "r²SCAN": 0.7, "PBEsol": 0.29, "LDA": 0.31, "HSE06": 1.81}, "last_filled_and_first_empty_levels'_shifts_from_the_wurtzite_phase_eV": {"HSE06": [-0.3, 0.01]}}}, "r²SCAN+rVV10_structure_of_the_wurtzite_phase": {"cell_A": [[10.037, 0.0, 0.0], [0.0, 11.59, 0.0], [0.0, 0.0, 10.518]], "fractional_positions": {"Zn": "0.9894 0.0107 0.9971; 0.1667 0.2399 0.9991; 0.0039 0.1594 0.2496; 0.9937 0.0068 0.5005; 0.1594 0.2524 0.5009; 0.9987 0.1654 0.7487; 0.1680 0.4080 0.7473; 0.9982 0.6722 0.2663; 0.1619 0.9323 0.2494; 0.9965 0.4992 0.5245; 0.9868 0.6659 0.7456; 0.1642 0.9305 0.7489; 0.3294 0.1689 0.2542; 0.5046 0.4053 0.2542; 0.5054 0.2465 0.5066; 0.3334 0.4921 0.0126; 0.5082 0.7496 0.9885; 0.5077 0.9287 0.2521; 0.5160 0.7575 0.5094; 0.4949 0.9096 0.7426; 0.8335 0.2386 0.9957; 0.6676 0.1575 0.2538; 0.6686 0.9987 0.5014; 0.8325 0.2409 0.5076; 0.6673 0.1584 0.7411; 0.8277 0.4052 0.7481; 0.6635 0.4973 0.9938; 0.8340 0.9248 0.2549; 0.6723 0.5009 0.5165; 0.8327 0.7582 0.5064; 0.6741 0.6681 0.7552; 0.8347 0.9221 0.7484", "Na": "0.1647 0.4058 0.2463; 0.3358 0.0032 0.0071; 0.3397 0.0081 0.4731; 0.3309 0.1531 0.7275; 0.5019 0.4206 0.7492; 0.3421 0.6703 0.7708; 0.6600 0.9939 0.9873; 0.8269 0.7612 0.9968", "In": "0.9981 0.4945 0.9878; 0.1583 0.7648 0.9891; 0.1704 0.7621 0.5191; 0.4989 0.2477 0.9904; 0.3336 0.6726 0.2288; 0.3315 0.4920 0.4973; 0.8380 0.4082 0.2583; 0.6739 0.6700 0.2500", "O": "0.9960 0.9998 0.1880; 0.1633 0.2286 0.1835; 0.9958 0.1694 0.4369; 0.1491 0.4218 0.4522; 0.9990 0.0054 0.6855; 0.1446 0.2555 0.6844; 0.9994 0.1747 0.9385; 0.1741 0.4128 0.9474; 0.9867 0.5142 0.1879; 0.1541 0.7585 0.1959; 0.0005 0.6633 0.4550; 0.1419 0.9155 0.4321; 0.9947 0.4970 0.7140; 0.1482 0.7548 0.7119; 0.0031 0.6623 0.9352; 0.1508 0.9295 0.9369; 0.3356 0.0004 0.2231; 0.5064 0.2459 0.1945; 0.3327 0.2051 0.4351; 0.5147 0.4218 0.4421; 0.3291 0.9639 0.6746; 0.5189 0.2442 0.6847; 0.3272 0.1783 0.9373; 0.4971 0.4230 0.9626; 0.3506 0.4974 0.2063; 0.5090 0.7592 0.1883; 0.3360 0.6721 0.4358; 0.5265 0.9040 0.4324; 0.3132 0.4999 0.6881; 0.5208 0.7449 0.6866; 0.3281 0.6627 0.0010; 0.4866 0.8953 0.9252; 0.6721 0.0004 0.1994; 0.8342 0.2427 0.1893; 0.6707 0.1665 0.4402; 0.8360 0.4141 0.4540; 0.6668 0.9955 0.6879; 0.8340 0.2461 0.6925; 0.6724 0.1777 0.9306; 0.8247 0.4083 0.9472; 0.6681 0.4955 0.1938; 0.8435 0.7572 0.2101; 0.6762 0.6612 0.4461; 0.8355 0.9176 0.4444; 0.6904 0.5088 0.6957; 0.8337 0.7543 0.6918; 0.6562 0.6539 0.9449; 0.8483 0.9299 0.9263"}}, "run_times": ["one phase's search with PET-MAD, and its r²SCAN+rVV10 relaxations in our DFT code, 6 runs (96 atoms): 114 to 310 s each on 8 vCPUs (AMD EPYC 9755, Intel Xeon, Intel Xeon 6975P-C).", "one route's r²SCAN+rVV10 relaxations and elastic bands in our DFT code, with starts and steps from PET-MAD (96 atoms): 712 s on 8 vCPUs (AMD EPYC 9755).", "r²SCAN+rVV10 single points in our DFT code, with a search for lower electronic states and Bader charges (96 atoms): 948 s on 8 vCPUs (AMD EPYC 9755).", "the phases, bands and saddle relaxed again in r²SCAN, in our DFT code, with steps from PET-MAD (96 atoms): 790 s on 8 vCPUs (AMD EPYC 9755).", "r²SCAN single points in our DFT code, with a search for lower electronic states (96 atoms): 298 s on 8 vCPUs (AMD EPYC 9755).", "the phases, bands and saddle relaxed again in PBEsol, in our DFT code, with steps from PET-MAD (96 atoms): 790 s on 8 vCPUs (AMD EPYC 9755).", "PBEsol single points in our DFT code, with a search for lower electronic states (96 atoms): 479 s on 8 vCPUs (AMD EPYC 9755).", "the phases, bands and saddle relaxed again in LDA, in our DFT code, with steps from PET-MAD (96 atoms): 767 s on 8 vCPUs (AMD EPYC 9755).", "LDA single points in our DFT code, with a search for lower electronic states (96 atoms): 623 s on 8 vCPUs (AMD EPYC 9755).", "HSE06 single points in our DFT code, with a search for lower electronic states (96 atoms): 138 s on one H100."]}